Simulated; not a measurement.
{"series": "The ions of Mn(O)X, in the gas", "what_changes": "the ligand X", "about": "These values are gathered from the members' own records, and the series may have further members that aren't given here. A pair of members is compared in the methods that have both. The methods disagree on it if two put it in opposite orders, each by more than any stated margin, and it's otherwise too close to tell if one is within that margin. Signs are counted likewise. A percentage is null where the mean size is within the margin. Agreement between methods doesn't show that they're right.", "quantities": [{"quantity": "the vertical ionisation energy, in eV", "methods_and_checks": ["Single points in PySCF, in a triple-zeta basis with diffuse functions (quadruple zeta for CCSD(T)), on ωB97X-D3(BJ) structures, with a shared spin–orbit shift and, unless the value is vertical, zero-point energy. A member may never have been made. The check that follows covers only the members that are marked as within it. On 24 measured vertical ionisation energies of transition metals' compounds (d⁰ and d¹⁰ halides and oxides, metallocenes and two carbonyls), ωB97M-V is off by a mean of 0.22 eV (2.3%), which passes the limit of 5% that was set beforehand, as do its trends."], "members": [{"member": "MnOF (X = F)", "note": "In ωB97M-V, MnOF⁺ at the neutral's structure is a mixture of spins (⟨S²⟩ is 5.14, against 3.75 for a pure quartet), and no energy is corrected for that. In ωB97M-V, MnOF is a mixture of spins (⟨S²⟩ is 6.76, against 6.00 for a pure quintet), and no energy is corrected for that.", "ωB97M-V": 10.65, "PBE0-D3(BJ)": 10.55, "r²SCAN-D4": 10.31, "B2GP-PLYP-D3(BJ)": 10.83, "CCSD(T)": 10.73}, {"member": "MnOCl (X = Cl)", "note": "In ωB97M-V, MnOCl⁺ at the neutral's structure is a mixture of spins (⟨S²⟩ is 5.12, against 3.75 for a pure quartet), and no energy is corrected for that. In ωB97M-V, MnOCl is a mixture of spins (⟨S²⟩ is 6.78, against 6.00 for a pure quintet), and no energy is corrected for that.", "ωB97M-V": 10.58, "PBE0-D3(BJ)": 10.33, "r²SCAN-D4": 10.01, "B2GP-PLYP-D3(BJ)": 10.72, "CCSD(T)": 10.57}, {"member": "MnOBr (X = Br)", "note": "In ωB97M-V, MnOBr⁺ at the neutral's structure is a mixture of spins (⟨S²⟩ is 5.26, against 3.75 for a pure quartet), and no energy is corrected for that. In ωB97M-V, MnOBr is a mixture of spins (⟨S²⟩ is 6.79, against 6.00 for a pure quintet), and no energy is corrected for that.", "ωB97M-V": 10.36, "PBE0-D3(BJ)": 10.04, "r²SCAN-D4": 9.74, "B2GP-PLYP-D3(BJ)": 10.43, "CCSD(T)": 10.35}, {"member": "MnO(OH) (X = OH, hydroxo)", "note": "In ωB97M-V, MnO(OH)⁺ at the neutral's structure is a mixture of spins (⟨S²⟩ is 5.00, against 3.75 for a pure quartet), and no energy is corrected for that. In ωB97M-V, MnO(OH) is a mixture of spins (⟨S²⟩ is 6.72, against 6.00 for a pure quintet), and no energy is corrected for that.", "ωB97M-V": 9.99, "PBE0-D3(BJ)": 9.76, "r²SCAN-D4": 9.48, "B2GP-PLYP-D3(BJ)": 10.15, "CCSD(T)": 9.96}], "agreement": {"margin": 0.05, "all methods": {"on_each_member's_sign": {"agree": 4, "disagree": 0}, "on_each_pair's_order": {"agree": 6, "disagree": 0}}, "PBE0-D3(BJ) against ωB97M-V": {"on_each_member's_sign": {"agree": 4, "disagree": 0}, "on_each_pair's_order": {"agree": 6, "disagree": 0}, "mean_difference": -0.225, "mean_absolute_difference_as_percent_of_the_mean_size": 2.2, "mean_absolute_difference_in_changes_between_members_as_percent_of_their_mean_size": 30.9}, "r²SCAN-D4 against ωB97M-V": {"on_each_member's_sign": {"agree": 4, "disagree": 0}, "on_each_pair's_order": {"agree": 6, "disagree": 0}, "mean_difference": -0.51, "mean_absolute_difference_as_percent_of_the_mean_size": 4.9, "mean_absolute_difference_in_changes_between_members_as_percent_of_their_mean_size": 40.9}, "B2GP-PLYP-D3(BJ) against ωB97M-V": {"on_each_member's_sign": {"agree": 4, "disagree": 0}, "on_each_pair's_order": {"agree": 6, "disagree": 0}, "mean_difference": 0.138, "mean_absolute_difference_as_percent_of_the_mean_size": 1.3, "mean_absolute_difference_in_changes_between_members_as_percent_of_their_mean_size": 15.9}, "CCSD(T) against ωB97M-V": {"on_each_member's_sign": {"agree": 4, "disagree": 0}, "on_each_pair's_order": {"agree": 6, "disagree": 0}, "mean_difference": 0.0075, "mean_absolute_difference_as_percent_of_the_mean_size": 0.3, "mean_absolute_difference_in_changes_between_members_as_percent_of_their_mean_size": 15.0}}}, {"quantity": "the adiabatic ionisation energy, in eV", "methods_and_checks": ["Single points in PySCF, in a triple-zeta basis with diffuse functions (quadruple zeta for CCSD(T)), on ωB97X-D3(BJ) structures, with a shared spin–orbit shift and, unless the value is vertical, zero-point energy. A member may never have been made. Each ion has the lowest form that any start reached. Other isomers weren't searched for, and may lie lower. The check that follows covers only the members that are marked as within it. On 23 measured adiabatic ionisation energies of transition metals' compounds (small oxides, carbonyls, Cp compounds and three monofluorides), ωB97M-V is off by a mean of 0.22 eV (2.9%), which passes the limit of 5% that was set beforehand, as do its trends."], "members": [{"member": "MnOF (X = F)", "note": "In ωB97M-V, MnOF is a mixture of spins (⟨S²⟩ is 6.76, against 6.00 for a pure quintet), and no energy is corrected for that. In ωB97M-V, MnOF⁺ is a mixture of spins (⟨S²⟩ is 4.52, against 3.75 for a pure quartet), and no energy is corrected for that.", "ωB97M-V": 10.39, "PBE0-D3(BJ)": 10.33, "r²SCAN-D4": 9.91, "B2GP-PLYP-D3(BJ)": 10.69, "CCSD(T)": 10.34}, {"member": "MnOCl (X = Cl)", "note": "MnOCl⁺ has 1 new O–Cl contact at a bonding distance (1.70 Å). So this value isn't comparable with an intact ion's. The methods disagree on the spin of MnOCl⁺: the quartet is lower in r²SCAN-D4, by up to 0.55 eV. The relaxed MnOCl⁺ is taken as the sextet in every method. In r²SCAN-D4 the adiabatic ionisation energy is above the vertical one, by up to 0.13 eV in electronic energy, which a method's own lowest structures and states couldn't give. These are single points on ωB97X-D3(BJ)'s, so at least one of the two values is poor there. Its own record has more doubts.", "ωB97M-V": 9.89, "PBE0-D3(BJ)": 9.96, "r²SCAN-D4": 10.16, "B2GP-PLYP-D3(BJ)": 9.89, "CCSD(T)": 9.97}, {"member": "MnOBr (X = Br)", "note": "MnOBr⁺ has 1 new O–Br contact at a bonding distance (1.83 Å). So this value isn't comparable with an intact ion's. In ωB97M-V, MnOBr is a mixture of spins (⟨S²⟩ is 6.79, against 6.00 for a pure quintet), and no energy is corrected for that.", "ωB97M-V": 9.49, "PBE0-D3(BJ)": 9.55, "r²SCAN-D4": 9.72, "B2GP-PLYP-D3(BJ)": 9.42, "CCSD(T)": 9.5}, {"member": "MnO(OH) (X = OH, hydroxo)", "note": "In ωB97M-V, MnO(OH) is a mixture of spins (⟨S²⟩ is 6.72, against 6.00 for a pure quintet), and no energy is corrected for that. In ωB97M-V, MnO(OH)⁺ is a mixture of spins (⟨S²⟩ is 4.38, against 3.75 for a pure quartet), and no energy is corrected for that.", "ωB97M-V": 9.48, "PBE0-D3(BJ)": 9.39, "r²SCAN-D4": 8.92, "B2GP-PLYP-D3(BJ)": 9.67, "CCSD(T)": 9.36}], "agreement": {"margin": 0.05, "all methods": {"on_each_member's_sign": {"agree": 4, "disagree": 0}, "on_each_pair's_order": {"agree": 4, "disagree": 2}}, "PBE0-D3(BJ) against ωB97M-V": {"on_each_member's_sign": {"agree": 4, "disagree": 0}, "on_each_pair's_order": {"agree": 5, "disagree": 0, "too_close_to_tell": 1}, "mean_difference": -0.005, "mean_absolute_difference_as_percent_of_the_mean_size": 0.7, "mean_absolute_difference_in_changes_between_members_as_percent_of_their_mean_size": 19.2}, "r²SCAN-D4 against ωB97M-V": {"on_each_member's_sign": {"agree": 4, "disagree": 0}, "on_each_pair's_order": {"agree": 4, "disagree": 1, "too_close_to_tell": 1}, "mean_difference": -0.135, "mean_absolute_difference_as_percent_of_the_mean_size": 3.9, "mean_absolute_difference_in_changes_between_members_as_percent_of_their_mean_size": 102.2}, "B2GP-PLYP-D3(BJ) against ωB97M-V": {"on_each_member's_sign": {"agree": 4, "disagree": 0}, "on_each_pair's_order": {"agree": 5, "disagree": 0, "too_close_to_tell": 1}, "mean_difference": 0.105, "mean_absolute_difference_as_percent_of_the_mean_size": 1.4, "mean_absolute_difference_in_changes_between_members_as_percent_of_their_mean_size": 41.5}, "CCSD(T) against ωB97M-V": {"on_each_member's_sign": {"agree": 4, "disagree": 0}, "on_each_pair's_order": {"agree": 5, "disagree": 0, "too_close_to_tell": 1}, "mean_difference": -0.02, "mean_absolute_difference_as_percent_of_the_mean_size": 0.7, "mean_absolute_difference_in_changes_between_members_as_percent_of_their_mean_size": 21.1}}}, {"quantity": "the adiabatic electron affinity, in eV", "methods_and_checks": ["Single points in PySCF, in a triple-zeta basis with diffuse functions (quadruple zeta for CCSD(T)), on ωB97X-D3(BJ) structures, with a shared spin–orbit shift and, unless the value is vertical, zero-point energy. A member may never have been made. Each ion has the lowest form that any start reached. Other isomers weren't searched for, and may lie lower. The check that follows covers only the members that are marked as within it. On 36 measured adiabatic electron affinities of transition metals' compounds (mostly oxides and carbonyls, with only two halides), ωB97M-V is off by a mean of 0.20 eV (9.8%), which passes the limit of 12% that was set beforehand, as do its trends."], "members": [{"member": "MnOF (X = F)", "note": "In ωB97M-V, MnOF is a mixture of spins (⟨S²⟩ is 6.76, against 6.00 for a pure quintet), and no energy is corrected for that.", "ωB97M-V": 2.26, "PBE0-D3(BJ)": 2.24, "r²SCAN-D4": 2.34, "B2GP-PLYP-D3(BJ)": 2.51, "CCSD(T)": 2.42}, {"member": "MnOCl (X = Cl)", "note": "In ωB97M-V, MnOCl is a mixture of spins (⟨S²⟩ is 6.78, against 6.00 for a pure quintet), and no energy is corrected for that.", "ωB97M-V": 2.6, "PBE0-D3(BJ)": 2.57, "r²SCAN-D4": 2.71, "B2GP-PLYP-D3(BJ)": 2.81, "CCSD(T)": 2.75}, {"member": "MnOBr (X = Br)", "note": "In ωB97M-V, MnOBr is a mixture of spins (⟨S²⟩ is 6.79, against 6.00 for a pure quintet), and no energy is corrected for that.", "ωB97M-V": 2.68, "PBE0-D3(BJ)": 2.66, "r²SCAN-D4": 2.8, "B2GP-PLYP-D3(BJ)": 2.89, "CCSD(T)": 2.84}, {"member": "MnO(OH) (X = OH, hydroxo)", "note": "In ωB97M-V, MnO(OH) is a mixture of spins (⟨S²⟩ is 6.72, against 6.00 for a pure quintet), and no energy is corrected for that.", "ωB97M-V": 1.95, "PBE0-D3(BJ)": 1.9, "r²SCAN-D4": 1.94, "B2GP-PLYP-D3(BJ)": 2.22, "CCSD(T)": 2.1}], "agreement": {"margin": 0.05, "all methods": {"on_each_member's_sign": {"agree": 4, "disagree": 0}, "on_each_pair's_order": {"agree": 6, "disagree": 0}}, "PBE0-D3(BJ) against ωB97M-V": {"on_each_member's_sign": {"agree": 4, "disagree": 0}, "on_each_pair's_order": {"agree": 6, "disagree": 0}, "mean_difference": -0.03, "mean_absolute_difference_as_percent_of_the_mean_size": 1.3, "mean_absolute_difference_in_changes_between_members_as_percent_of_their_mean_size": 4.0}, "r²SCAN-D4 against ωB97M-V": {"on_each_member's_sign": {"agree": 4, "disagree": 0}, "on_each_pair's_order": {"agree": 6, "disagree": 0}, "mean_difference": 0.075, "mean_absolute_difference_as_percent_of_the_mean_size": 3.4, "mean_absolute_difference_in_changes_between_members_as_percent_of_their_mean_size": 16.6}, "B2GP-PLYP-D3(BJ) against ωB97M-V": {"on_each_member's_sign": {"agree": 4, "disagree": 0}, "on_each_pair's_order": {"agree": 6, "disagree": 0}, "mean_difference": 0.235, "mean_absolute_difference_as_percent_of_the_mean_size": 9.9, "mean_absolute_difference_in_changes_between_members_as_percent_of_their_mean_size": 8.7}, "CCSD(T) against ωB97M-V": {"on_each_member's_sign": {"agree": 4, "disagree": 0}, "on_each_pair's_order": {"agree": 6, "disagree": 0}, "mean_difference": 0.155, "mean_absolute_difference_as_percent_of_the_mean_size": 6.5, "mean_absolute_difference_in_changes_between_members_as_percent_of_their_mean_size": 1.6}}}, {"quantity": "the peak of the total cross section for ionisation by electrons, in Å²", "methods_and_checks": ["The binary-encounter-Bethe (BEB) model, on PySCF's Hartree–Fock orbitals with its threshold moved to DFT's ionisation energy, or on G₀W₀'s levels from ωB97X-D3(BJ). Both have core potentials beyond Ne. On 1 measured peak cross section of a transition metal's compound, BEB on Hartree–Fock's levels is off by 0.30 Å² (2.0%), but that is too few to judge."], "members": [{"member": "MnOF (X = F)", "note": "In ωB97M-V, MnOF is a mixture of spins (⟨S²⟩ is 6.76, against 6.00 for a pure quintet), and no energy is corrected for that.", "BEB on Hartree–Fock's levels": 5.38, "BEB on G₀W₀'s levels": 6.39}, {"member": "MnOCl (X = Cl)", "note": "In ωB97M-V, MnOCl is a mixture of spins (⟨S²⟩ is 6.78, against 6.00 for a pure quintet), and no energy is corrected for that.", "BEB on Hartree–Fock's levels": 7.4, "BEB on G₀W₀'s levels": 8.41}, {"member": "MnOBr (X = Br)", "note": "In ωB97M-V, MnOBr is a mixture of spins (⟨S²⟩ is 6.79, against 6.00 for a pure quintet), and no energy is corrected for that.", "BEB on Hartree–Fock's levels": 8.17, "BEB on G₀W₀'s levels": 9.17}, {"member": "MnO(OH) (X = OH, hydroxo)", "note": "In ωB97M-V, MnO(OH) is a mixture of spins (⟨S²⟩ is 6.72, against 6.00 for a pure quintet), and no energy is corrected for that.", "BEB on Hartree–Fock's levels": 6.22, "BEB on G₀W₀'s levels": 7.47}], "agreement": {"BEB on G₀W₀'s levels against BEB on Hartree–Fock's levels": {"on_each_member's_sign": {"agree": 4, "disagree": 0}, "on_each_pair's_order": {"agree": 6, "disagree": 0}, "mean_difference": 1.07, "mean_absolute_difference_as_percent_of_the_mean_size": 15.7, "mean_absolute_difference_in_changes_between_members_as_percent_of_their_mean_size": 7.9}}}, {"quantity": "the mean static electronic polarisability, in Å³", "methods_and_checks": ["ωB97M-V without its VV10 term, in PySCF, with all electrons in x2c-TZVPPall and diffuse functions. The polarisability is the electronic part alone, from the dipole in small static fields. The check that follows covers only the members that are marked as within it. On 16 measured polarisabilities (of hydrides, halides, three metallocenes and OsO4), ωB97M-V is off by a mean of 0.31 Å³ (3.6%), which passes the limit of 6% that was set beforehand, as do its trends."], "members": [{"member": "MnOF (X = F)", "note": "In ωB97M-V, MnOF is a mixture of spins (⟨S²⟩ is 6.76, against 6.00 for a pure quintet), and no energy is corrected for that.", "ωB97M-V": 4.53}, {"member": "MnOCl (X = Cl)", "note": "In ωB97M-V, MnOCl is a mixture of spins (⟨S²⟩ is 6.78, against 6.00 for a pure quintet), and no energy is corrected for that.", "ωB97M-V": 6.79}, {"member": "MnOBr (X = Br)", "note": "In ωB97M-V, MnOBr is a mixture of spins (⟨S²⟩ is 6.79, against 6.00 for a pure quintet), and no energy is corrected for that.", "ωB97M-V": 8.02}, {"member": "MnO(OH) (X = OH, hydroxo)", "note": "In ωB97M-V, MnO(OH) is a mixture of spins (⟨S²⟩ is 6.72, against 6.00 for a pure quintet), and no energy is corrected for that.", "ωB97M-V": 5.63}]}]}